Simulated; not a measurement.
{"formula": "CuSnAsS4", "space_group": "Imma", "property": "elastic stiffness", "method": {"name": "r²SCAN, from the stresses under strains of about 1% with the atoms relaxed, at 0 K", "program": "dft", "known_error": "In our tests of r²SCAN on semiconductors and insulators without moments, the bulk modulus was typically 6% from the measured one (167 crystals), and the shear modulus 4%, mostly too high (57). The strained cells have tetrahedra with Blöchl's correction."}, "notes": ["The constants are the independent ones, in Voigt's notation, with x along a and y in the plane of a and b.", "The first three moduli are a polycrystal's, as Hill's means of Reuss's and Voigt's bounds, and they give the sound speeds and the Debye temperature. The hydrostatic bulk modulus is a single crystal's, in the limit of zero pressure. The minimum conductivity is Cahill's estimate of what vibrations alone would carry in the same solid fully disordered, at high temperature, and isn't the crystal's.", "An elastically stable crystal can still have unstable vibrations.", "The values leave out spin–orbit coupling.", "The remaining notes are on the crystal's structure and ground state.", "r²SCAN puts Cu's and Ag's filled d levels too high, so such a compound's gap is typically 0.6 to 1.1 eV too narrow, and can close."], "values": {"bulk_modulus_GPa": 78.5, "shear_modulus_GPa": 34.6, "young_modulus_GPa": 90.4, "poisson_ratio": 0.31, "elastically_stable": true, "elastic_constants_GPa": {"C11": 124, "C12": 47.3, "C13": 56.9, "C22": 141, "C23": 62.6, "C33": 110, "C44": 44.0, "C55": 37.4, "C66": 26.4}, "density_g_per_cm3": 4.52, "hydrostatic_bulk_modulus_GPa": 78.2, "bulk_modulus_bounds_GPa": [78.2, 78.8], "shear_modulus_bounds_GPa": [33.7, 35.5], "universal_anisotropy_index": 0.27, "bulk_over_shear_modulus": 2.27, "young_moduli_along_x_y_z_GPa": [92.3, 103, 70.1], "linear_compressibilities_along_x_y_z_per_TPa": [4.56, 3.42, 4.79], "longitudinal_sound_speed_km_per_s": 5.25, "transverse_sound_speed_km_per_s": 2.77, "mean_sound_speed_km_per_s": 3.09, "debye_temperature_K": 338, "minimum_lattice_thermal_conductivity_W_per_m_K": 0.81}, "structure": {"cell": {"a": 7.319, "b": 7.501, "c": 10.314}, "sites": [["Cu", "4e", 0, 0.25, 0.634], ["Sn", "4a", 0, 0, 0], ["As", "4c", 0.25, 0.25, 0.25], ["S", "8h", 0, 0.0071, 0.2481], ["S", "8i", 0.2452, 0.25, 0.9989]], "relaxed_in": "r²SCAN", "starting_structure": "a calculated one from the Alexandria database"}, "ground_state": {"method": "r²SCAN", "program": "dft", "energy_above_hull_meV_per_atom": 60, "magnetic_order": "none"}, "run_times": {"this_property": ["r²SCAN relaxation in a fixed cell for the elastic constants, 6 runs (14 atoms, 10×10×10 k-mesh, 4 steps): 48 to 59 s each on 16 vCPUs (AMD EPYC), summing to 5.3 min."]}}